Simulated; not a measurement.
{"formula": "Ta3Mn", "space_group": "Immm", "property": "Bader charges", "method": {"name": "r²SCAN, with Bader's analysis of the density", "program": "our DFT code", "known_error": "In our tests on over 100 crystals, our DFT code's and VASP's mean charges of an element differed by 0.01 e in the median, and by about 0.3 e at most, in perchlorates, where our DFT code's match a calculation with all the electrons."}, "notes": ["Sites are numbered by element in the order of the structure's list, and are given only where an element's atoms differ by 0.05 e or more.", "A Bader charge is not an oxidation state: in a salt it's usually smaller, and in an alloy it also counts how the atoms share the space.", "Our own script averages the atoms' charges, and gives any maximum of the density on a bond between two like atoms of a non-metal or metalloid to those atoms.", "Electrons between the atoms, as in an electride, count as an atom's unless the density has a maximum there.", "The values leave out spin–orbit coupling."], "caution": "The crystal's structure or ground state is in some doubt; see the notes after the results.", "values": {"mean_charges_e": {"Ta": 0.23, "Mn": -0.7}, "charges_of_unlike_sites_e": {"Ta1": 0.39, "Ta2": 0.16}, "mean_basin_volumes_Å3": {"Ta": 16.6, "Mn": 14.8}}, "structure": {"cell": {"a": 3.162, "b": 4.482, "c": 9.108}, "sites": [["Ta", "2a", 0, 0, 0], ["Ta", "4j", 0.5, 0, 0.2647], ["Mn", "2c", 0.5, 0.5, 0]], "relaxed_in": "r²SCAN", "starting_structure": "a calculated one from the Alexandria database"}, "ground_state": {"method": "r²SCAN", "program": "our DFT code", "energy_above_hull_meV_per_atom": 90, "magnetic_order": "none"}, "notes_on_the_results": {"notes": ["The remaining notes are on the crystal's structure and ground state.", "Another structure of this formula, one from Alexandria in space group P4/mmm, lies 39 meV per atom below the crystal."]}, "run_times": {"this_property": ["Our DFT code, r²SCAN single point with Bader charges (4 atoms, 3,456 k-points): 79 s on 4 vCPUs (Intel Xeon)."]}}